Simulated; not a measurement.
{"formula": "Sn2P3O10", "space_group": "P2_1/m", "property": "Bader charges", "method": {"name": "r²SCAN, with Bader's analysis of the density", "program": "our DFT code", "known_error": "In our tests on over 100 crystals, our DFT code's and VASP's mean charges of an element differed by 0.01 e in the median, and by about 0.3 e at most, in perchlorates, where our DFT code's match a calculation with all the electrons."}, "notes": ["Sites are numbered by element in the order of the structure's list, and are given only where an element's atoms differ by 0.05 e or more.", "A Bader charge is not an oxidation state: in a salt it's usually smaller, and in an alloy it also counts how the atoms share the space.", "Our own script averages the atoms' charges, and gives any maximum of the density on a bond between two like atoms of a non-metal or metalloid to those atoms.", "Electrons between the atoms, as in an electride, count as an atom's unless the density has a maximum there.", "The values leave out spin–orbit coupling."], "caution": "The crystal's structure or ground state is in some doubt; see the notes after the results.", "values": {"mean_charges_e": {"Sn": 1.82, "P": 3.89, "O": -1.53}, "charges_of_unlike_sites_e": {"O1": -1.52, "O2": -1.6, "O3": -1.62, "O4": -1.49, "O5": -1.5, "O6": -1.5, "O7": -1.53}, "mean_basin_volumes_Å3": {"Sn": 17.3, "P": 2.9, "O": 16.1}}, "structure": {"cell": {"a": 5.062, "b": 9.355, "c": 9.284, "beta": 102.98}, "sites": [["Sn", "4f", 0.0477, 0.0401, 0.3451], ["P", "2e", 0.2522, 0.25, 0.8571], ["P", "2e", 0.4509, 0.25, 0.187], ["P", "2e", 0.5017, 0.25, 0.5941], ["O", "2e", 0.2176, 0.25, 0.491], ["O", "2e", 0.4498, 0.25, 0.0147], ["O", "2e", 0.4752, 0.25, 0.7629], ["O", "2e", 0.7552, 0.25, 0.2592], ["O", "4f", 0.0923, 0.1133, 0.8339], ["O", "4f", 0.3085, 0.1139, 0.217], ["O", "4f", 0.3545, 0.6139, 0.4267]], "relaxed_in": "r²SCAN", "starting_structure": "a calculated one from the Materials Project"}, "ground_state": {"method": "r²SCAN", "program": "our DFT code", "energy_above_hull_meV_per_atom": 103, "magnetic_order": "none"}, "notes_on_the_results": {"notes": ["The basins leave out 5% of the cell, where the density is under 0.001 electrons per bohr³.", "The remaining notes are on the crystal's structure and ground state.", "Learned potentials relaxed some other structures of this formula and put them higher, and DFT didn't calculate them, so one may still be lower.", "The ground state's Fermi level lies about 0.6 eV above a gap of about 0.4 eV, with 2 electrons between them for every 30 atoms, and about 0.4 eV below a gap of about 2.6 eV, with 2 holes between them for every 30 atoms."]}, "run_times": {"this_property": ["Our DFT code, r²SCAN single point with Bader charges (30 atoms, 240 k-points): 54 s on 16 vCPUs (Intel Xeon)."]}}